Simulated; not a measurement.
{"formula": "BaIn2Sn2", "space_group": "I4/mmm", "property": "Mössbauer parameters", "of": {"nucleus": "119Sn"}, "method": {"name": "r²SCAN", "program": "dft", "known_error": "In our tests its isomer shifts missed 27 measured ones by 0.12 mm/s on average, and its splittings were typically a quarter off, and too large for tin(II)."}, "notes": ["The parameters are for atoms at rest. Velocities are for the γ ray of 23.87 keV. The splitting has the sign of eQVzz, for the excited level's tabulated quadrupole moment Q of −132 mb (Stone, IAEA, INDC(NDS)-0833, 2021).", "The isomer shift is against CaSnO₃ or SnO₂, from the density at the nucleus by a straight line that is fitted to the measured shifts of 27 sites. How well it ranks similar crystals hasn't been tested.", "Spin–orbit coupling is left out, which can move the gradients at and beside In and Sn. In our tests it moved some heavy elements' by next to nothing, and Bi's in Bi₂Se₃ by over half.", "The remaining notes are on the crystal's structure and ground state.", "Another structure of this formula, one from OQMD in space group I4/mmm too but with its atoms arranged differently, lies 38 meV per atom below the crystal.", "r²SCAN puts grey tin, the reference for Sn, about 0.1 eV per atom too far below white tin, the metal (against the real difference in Mehl et al., arXiv:2010.07168). So a metal's formation energy can be about 0.1 eV too high for each Sn atom, as our fit to measured intermetallics also finds, with a wide scatter. That changes its energy above the hull only where elemental Sn is a competing phase."], "values": {"sites": {"Sn": {"isomer_shift_mm_per_s": 2.37, "quadrupole_splitting_mm_per_s": -0.72, "Vzz_1e21_V_per_m2": 8.7, "asymmetry": 0, "Vzz_axis": "along c (towards a neighbouring Sn)"}}}, "structure": {"cell": {"a": 4.953, "c": 13.062}, "sites": [["Ba", "2a", 0, 0, 0], ["In", "4d", 0, 0.5, 0.25], ["Sn", "4e", 0, 0, 0.3821]], "relaxed_in": "r²SCAN", "starting_structure": "a calculated one from the Alexandria database"}, "ground_state": {"method": "r²SCAN", "program": "dft", "energy_above_hull_meV_per_atom": 55, "magnetic_order": "none"}, "notes_on_the_results": {"notes": ["By Löwdin's projections, Sn's valence shell holds 1.43 s and 2.71 p electrons, of which the p orbital along the axis of Vzz holds 0.83 electrons, and the two across it 0.94 each on average. These counts move charge from anions to cations, so they compare only between sites with like neighbours, and to about 0.03 electron. In our tests an imbalance of under 0.2 electron followed the gradient poorly. In a few test crystals an s electron was worth about +3.6 mm/s of shift, and a p electron −0.4."]}, "run_times": {"this_property": ["r²SCAN single point with electric field gradients (5 atoms, 3,087 k-points): 10 s on 16 vCPUs (Intel Xeon).", "r²SCAN single point with electric field gradients (5 atoms, 1,200 k-points): 21 s on 4 vCPUs (Intel Xeon).", "r²SCAN single point (5 atoms, 576 k-points): 22 s on 4 vCPUs (Intel Xeon).", "Together these used 5.5 vCPU-minutes."]}}